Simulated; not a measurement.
{"formula": "MgAl2Te2Se2", "space_group": "C2", "property": "refractive index and optical absorption", "method": {"name": "r²SCAN+rVV10 by independent particles, moved to HSE06's gap, without excitons, local fields, phonons or spin–orbit coupling", "program": "dft", "known_error": "In our tests on 54 crystals with direct gaps over 1.2 eV, it missed the refractive index measured below the gap by 3% on average, while Abbe numbers were about a quarter too high, and absorption near the edge was often only half the measured."}, "notes": ["If p, d or f levels of Te form a band edge, spin–orbit coupling mixes them, which can brighten a weak or forbidden transition, though not one that parity forbids, and can shrink the spread between polarisations.", "The onsets share the error of HSE06's gap. In our tests on 150 semiconductors to which it gave 1 to 4 eV, HSE06 missed the measured gap by 0.3 eV on average, and was up to about 1 eV too narrow in ionic ones.", "The remaining notes are on the crystal's structure and ground state.", "The gap in r²SCAN+rVV10 is typically 20 to 30% too narrow, by our tests.", "With spin–orbit coupling a gap in r²SCAN+rVV10 is usually too narrow, so it needn't be nearer the real one than the gap without."], "caution": "Some of these results are doubtful; see the notes after them.", "values": {"refractive_index_at_long_wavelengths": 2.42, "electronic_permittivity": 5.86, "refractive_index_at_589_nm": 2.57, "refractive_index_at_589_nm_by_polarisation": {"nearly perpendicular to the bc plane": 2.57, "along b": 2.57, "at 8° from c": 2.58}, "birefringence_at_long_wavelengths": 0.012, "birefringence_at_589_nm": 0.011, "abbe_number": 12, "onset_of_direct_absorption_at_1_per_μm_eV": 3.19, "onset_above_band_gap_eV": 0.4, "onset_of_direct_absorption_at_10_per_μm_eV": 3.78, "direct_absorption_at_589_nm_per_μm": 0, "efficiency_of_an_ideal_solar_cell_0.5_μm_thick_by_direct_absorption_percent": 2.8}, "structure": {"cell": {"a": 8.35, "b": 11.125, "c": 5.927, "beta": 133.2}, "sites": [["Mg", "2a", 0, 0, 0], ["Al", "2a", 0, 0.4936, 0], ["Al", "2b", 0, 0.7287, 0.5], ["Te", "4c", 0.2256, 0.3515, 0.4817], ["Se", "4c", 0.2258, 0.6212, 0.984]], "relaxed_in": "r²SCAN+rVV10", "starting_structure": "a calculated one from the Open Quantum Materials Database"}, "ground_state": {"method": "r²SCAN+rVV10", "program": "dft", "energy_above_hull_meV_per_atom": 14, "magnetic_order": "none"}, "notes_on_the_results": {"notes": ["Every transition is moved up by 0.37 eV, which makes the least direct gap 2.80 eV, as in HSE06. That is also its band gap, to within 0.02 eV.", "The transition across r²SCAN+rVV10's least direct gap, at Γ, is weak: its Kane energy 2|p|²/m is 0.20 eV, as a mean over polarisations. The first transition at that point whose mean Kane energy is 1 eV or more lies 0.29 eV higher.", "Direct absorption that is under 1 per μm, but can still matter in a thick piece, begins at the least direct gap of 2.80 eV.", "Some polarisation reaches 1 per μm at 3.10 eV, and at 3.42 eV all of them do, a spread of 0.32 eV. The first polarisation lies along b and the last at 26° from a, 90° apart.", "Up to 10 eV, the mean ε₂, smoothed, has a peak of 13 at 5.8 eV.", "Sunlight (AM1.5G) offers 3.2 mA/cm² above the band gap of 2.79 eV, of which a film 500 nm thick on a mirror, with no reflection at its front, absorbs 1.2. With only the radiative loss of a perfect absorber with that gap, a film's efficiency would be 2.8%.", "Spin–orbit coupling, which is left out, narrows the least direct gap by 0.15 eV, and may move the onsets by as much. The Abbe number would be lower, with the edge so near to blue light."]}, "run_times": {"this_property": ["HSE06 single point with band energies (7 atoms, 48 k-points, bands at 4 k-points): 24 s on 16 vCPUs (AMD EPYC).", "r²SCAN+rVV10 single point with independent-particle optics, 2 runs (7 atoms, 90 k-points): 31 s (1 k-point for the optics, 14 empty bands) and 4.1 min (37 empty bands) on 4 vCPUs (AMD EPYC).", "Together these used 25 vCPU-minutes."]}}